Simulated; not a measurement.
{"formula": "SrNiF5", "space_group": "C2/c", "property": "magnetic ground state among collinear orders", "method": {"name": "r²SCAN+U (U = 2.4 eV on Ni)", "program": "dft", "known_error": "On oxides and halides with a U in our tests, it told rightly whether a magnet has a net moment or is an antiferromagnet in 158 of 184, missed measured ordered moments by 0.3 μB on average, and gave an order to 10 of 11 that really have none. Its competing phases and elements may have used one too. Put on one zero, their energies agreed within 0.13 meV per atom in nine of ten, but about one magnetic run in fifty ended in another state."}, "notes": ["The moments are spins alone, and a site's is that within a sphere whose radius is about 0.4 of its atom's shortest bond.", "A label such as F3 counts that element's sites, in the structure's order.", "In our tests on five chlorides and bromides, the gap in r²SCAN with a U was up to 1.5 eV too narrow. We have tested no fluoride, whose gap may be several eV too narrow."], "caution": "Some of these results are doubtful; see the notes after them.", "structure": {"cell": {"a": 9.234, "b": 6.414, "c": 7.973, "beta": 115.95}, "sites": [["Sr", "4e", 0, 0.4496, 0.25], ["Ni", "4a", 0, 0, 0], ["F", "4e", 0, 0.0619, 0.25], ["F", "8f", 0.0154, 0.2833, 0.977], ["F", "8f", 0.2134, 0.0221, 0.6105]], "relaxed_in": "r²SCAN+U (U = 2.4 eV on Ni)", "starting_structure": "a calculated one, made by putting other elements into a structure from the Materials Project or the Crystallography Open Database and relaxing it with the learned potential PET-OMat"}, "values": {"magnetic_order": "antiferromagnetic", "kind_of_order_is_decided_in_this_method": true, "net_moment_μB_per_formula_unit": 0.0, "site_moments_μB": {"Ni": [0.9, -0.9], "F3": [0.04, -0.04]}, "list_of_orders": [{"order": "the ground state's order (spins opposed in all of the Ni–Ni pairs at 3.98 Å, all at 5.61 Å and none at 5.63 Å)", "energy_meV_per_magnetic_atom": -41}, {"order": "spins opposed in all of the Ni–Ni pairs at 3.98 Å, none at 5.61 Å and all at 5.63 Å", "energy_meV_per_magnetic_atom": -41}, {"order": "spins opposed in all of the Ni–Ni pairs at 3.98 Å, half at 5.61 Å and half at 5.63 Å", "energy_meV_per_magnetic_atom": -41}, {"order": "spins opposed in half of the Ni–Ni pairs at 3.98 Å, half at 5.61 Å and all at 5.63 Å", "energy_meV_per_magnetic_atom": -20}, {"order": "parallel spins", "energy_meV_per_magnetic_atom": 0}]}, "ground_state": {"method": "r²SCAN+U", "program": "dft", "energy_above_hull_meV_per_atom": 31}, "notes_on_the_results": {"notes": ["By their coarse meshes of k-points, the list's energies can be several meV off.", "The crystal lies 31 meV per atom above another structure of this formula, one built by analogy with a form of BaMnF₅, in space group P2_12_12_1.", "Spins are opposed in all of the Ni–Ni pairs at 3.99 Å and in all at 5.60 Å. The spins form alternating (001) layers, 3.6 Å apart. The pairs that F bridges at over 140° are Ni–F–Ni at 3.99 Å (157°), all opposed.", "This is the lowest state found from ten collinear starts. The list's distances and energies, per Ni, are from rougher runs with fewer k-points, on the structure relaxed from parallel spins. With the two compared states relaxed and with the full k-points, this state lies 43 meV per Ni below parallel spins. The list leaves out further states, from −20 up.", "The electrons with a U may settle in several states, and this is the lowest that a search found in this cell. A run that starts from free atoms' orbitals, with high parallel spins, ends instead in another insulating state with moments of 2.2 μB. That lies 31 meV per atom above the lowest state that a search of the orbitals finds, with both on a starting guess that a learned potential had relaxed and DFT hadn't."]}}